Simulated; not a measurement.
{"formula": "C14H10O2", "space_group": "P-1", "property": "Bader charges", "method": {"name": "r²SCAN+rVV10, with Bader's analysis of the density", "program": "our DFT code", "known_error": "In our tests on over 100 crystals, our DFT code's and VASP's mean charges of an element differed by 0.01 e in the median, and by about 0.3 e at most, in perchlorates, where our DFT code's match a calculation with all the electrons."}, "notes": ["Sites are numbered by element in the order of the structure's list, and are given only where an element's atoms differ by 0.05 e or more.", "A Bader charge is not an oxidation state: in a salt it's usually smaller, and in an alloy it also counts how the atoms share the space.", "Our own script averages the atoms' charges, and gives any maximum of the density on a bond between two like atoms of a non-metal or metalloid to those atoms.", "The remaining notes are on the crystal's structure and ground state.", "In a crystal of molecules, the gap in r²SCAN+rVV10 was typically 35 to 45% narrower than by G₀W₀ in our tests."], "values": {"mean_charges_e": {"C": 0.12, "H": 0.07, "O": -1.2}, "charges_of_unlike_sites_e": {"C1": 0.0, "C2": -0.04, "C3": 0.47, "C4": 0.0, "C5": 0.47, "C6": 0.0, "C7": -0.03, "C8": -0.01, "C9": -0.03, "C10": -0.03, "C11": -0.02, "C12": 1.01, "C13": -0.02, "C14": -0.03, "H1": 0.08, "H2": 0.07, "H3": 0.03, "H4": 0.09, "H5": 0.09, "H6": 0.1, "H7": 0.05, "H8": 0.03, "H9": 0.06, "H10": 0.08}, "mean_basin_volumes_Å3": {"C": 10.0, "H": 6.5, "O": 16.1}}, "structure": {"cell": {"a": 8.108, "b": 8.16, "c": 8.572, "alpha": 93.87, "beta": 116.84, "gamma": 103.92}, "sites": [["C", "2i", 0.1436, 0.2906, 0.1839], ["C", "2i", 0.1727, 0.3577, 0.0516], ["C", "2i", 0.189, 0.1399, 0.2259], ["C", "2i", 0.2042, 0.904, 0.5683], ["C", "2i", 0.2193, 0.9454, 0.4192], ["C", "2i", 0.2457, 0.277, 0.9576], ["C", "2i", 0.2563, 0.7633, 0.6328], ["C", "2i", 0.257, 0.0533, 0.1325], ["C", "2i", 0.2794, 0.3576, 0.8183], ["C", "2i", 0.2857, 0.1251, -0.0007], ["C", "2i", 0.2856, 0.8474, 0.3331], ["C", "2i", 0.3013, 0.8939, 0.1772], ["C", "2i", 0.3233, 0.6633, 0.549], ["C", "2i", 0.3382, 0.7059, 0.4018], ["H", "2i", 0.0895, 0.3538, 0.2578], ["H", "2i", 0.1444, 0.4786, 0.0221], ["H", "2i", 0.1422, 0.3371, 0.6958], ["H", "2i", 0.1527, 0.9833, 0.6311], ["H", "2i", 0.2496, 0.7341, 0.7519], ["H", "2i", 0.3476, 0.0612, 0.9341], ["H", "2i", 0.3739, 0.3043, 0.7859], ["H", "2i", 0.3469, 0.4969, 0.8663], ["H", "2i", 0.3666, 0.5547, 0.6018], ["H", "2i", 0.3919, 0.6323, 0.3357], ["O", "2i", 0.1664, 0.0856, 0.3638], ["O", "2i", 0.3487, 0.8057, 0.0915]], "relaxed_in": "r²SCAN+rVV10", "starting_structure": "a measured one from the Crystallography Open Database"}, "ground_state": {"method": "r²SCAN+rVV10", "program": "our DFT code", "energy_above_hull_meV_per_atom": 187, "magnetic_order": "none"}, "notes_on_the_results": {"notes": ["The remaining notes are on the crystal's structure and ground state.", "Its volume ends 7% smaller than in the measured structure from which it began. The calculation leaves out thermal and zero-point expansion."]}, "run_times": {"this_property": ["Our DFT code, r²SCAN+rVV10 single point with Bader charges (52 atoms, 96 k-points): 31 s on 16 vCPUs (AMD EPYC)."]}}